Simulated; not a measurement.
{"formula": "BaLa8Ir5", "space_group": "C2/m", "property": "Mössbauer parameters", "of": {"nucleus": "193Ir"}, "method": {"name": "r²SCAN", "program": "dft", "known_error": "These runs use the DFT code's usual PAW data, as the ground state did."}, "notes": ["The hyperfine field rests on the calculated magnetic order, leaves out its orbital and dipolar parts, which can be as large, and isn't given as a value. It has hardly been tested at this nucleus, and may be several times off.", "Spin–orbit coupling is left out, which can move the gradients at and beside Ir. In our tests it moved some heavy elements' by next to nothing, and Bi's in Bi₂Se₃ by over half.", "The gradients are those of the magnetic state, whose order, uneven filling of the orbitals or slight distortion can give a site a gradient or an asymmetry that the structure's symmetry forbids."], "caution": "The crystal's structure or ground state is in some doubt; see the notes after the results.", "structure": {"cell": {"a": 21.971, "b": 4.292, "c": 10.385, "beta": 103.65}, "sites": [["Ba", "2a", 0, 0, 0], ["La", "4i", 0.0727, 0, 0.6524], ["La", "4i", 0.2573, 0, 0.3378], ["La", "4i", 0.3206, 0, 0.0132], ["La", "4i", 0.4024, 0, 0.6397], ["Ir", "2d", 0, 0.5, 0.5], ["Ir", "4i", 0.1667, 0, 0.5074], ["Ir", "4i", 0.2024, 0, 0.8206]], "relaxed_in": "r²SCAN", "starting_structure": "a calculated one from the Alexandria database"}, "values": {"sites": {"Ir1": {"isomer_shift_mm_per_s": 3.7, "quadrupole_splitting_mm_per_s": -1.63, "Vzz_1e21_V_per_m2": -9.69, "asymmetry": 0.76, "Vzz_axis": "at 75° to its shortest bond (to La)", "contact_hyperfine_field_T": null}, "Ir2": {"isomer_shift_mm_per_s": 3.35, "quadrupole_splitting_mm_per_s": -2.63, "Vzz_1e21_V_per_m2": -17.1, "asymmetry": 0.03, "Vzz_axis": "towards a neighbouring Ir", "contact_hyperfine_field_T": null}, "Ir3": {"isomer_shift_mm_per_s": 3.21, "quadrupole_splitting_mm_per_s": -2.34, "Vzz_1e21_V_per_m2": -14.2, "asymmetry": 0.67, "Vzz_axis": "towards a neighbouring Ir", "contact_hyperfine_field_T": null}}, "mean_isomer_shift_mm_per_s": 3.36}, "ground_state": {"method": "r²SCAN", "program": "dft", "energy_above_hull_meV_per_atom": 16, "magnetic_order": "ferromagnetic", "kind_of_order_is_decided_in_this_method": false}, "notes_on_the_results": {"notes": ["The parameters are for atoms at rest. Velocities are for the γ ray of 73 keV. The splitting has the sign of eQVzz, for the ground level's tabulated quadrupole moment Q of +751 mb (Stone, IAEA, INDC(NDS)-0833, 2021). A site's number counts its element's sites in the structure's order.", "At Ir1 the calculation gives a contact hyperfine field of −4.9 T, counted as positive along the crystal's net spin moment.", "At Ir2 the calculation gives a contact hyperfine field of +2.3 T, counted as positive along the crystal's net spin moment.", "At Ir3 the calculation gives a contact hyperfine field of +13.2 T, counted as positive along the crystal's net spin moment.", "By Löwdin's projections in the DFT code, Ir1's d orbitals hold 8.18 electrons, and dxy + dx²−y² − (dxz + dyz)/2 − dz² is −0.02, with z along the axis of Vzz; Ir2's d orbitals hold 8.14 electrons, and dxy + dx²−y² − (dxz + dyz)/2 − dz² is +0.01, with z along the axis of Vzz; Ir3's d orbitals hold 8.13 electrons, and dxy + dx²−y² − (dxz + dyz)/2 − dz² is +0.04, with z along the axis of Vzz. These counts move charge from anions to cations, so they compare only between sites with like neighbours, and to about 0.03 electron. A positive imbalance makes Vzz more positive, but uneven p orbitals, which aren't counted, often outweigh it.", "The isomer shift is against Ir metal, from the density at the nucleus by a straight line that is fitted to the measured shifts of 7 sites. So few sites make the known error itself unsure, and five of them are complex ions, which we calculated in salts of our own choice.", "The remaining notes are on the crystal's structure and ground state.", "The magnetic order is undecided, since no order with opposed spins was tried. DFT often gives a metal weak moments that the real one lacks, so this one's may not be real."]}, "run_times": {"this_property": ["r²SCAN single point with electric field gradients (14 atoms, 450 k-points, spin-polarised): 15 min on 16 vCPUs (Intel Xeon).", "r²SCAN single point with electric field gradients on a coarser k-mesh as a check (14 atoms, 192 k-points, spin-polarised): 11 min on 16 vCPUs (Intel Xeon).", "r²SCAN single point, 2 runs (14 atoms, 192 k-points, spin-polarised): 3.0 to 3.3 min each on 16 vCPUs (AMD EPYC).", "Together these used 8.6 vCPU-hours."]}}